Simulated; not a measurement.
{"formula": "Hg3ZrS2F6", "space_group": "P-3m1", "property": "refractive index and optical absorption", "method": {"name": "r²SCAN by independent particles, moved to HSE06's gap, without excitons, local fields, phonons or spin–orbit coupling", "program": "dft", "known_error": "In our tests on 54 crystals with direct gaps over 1.2 eV, it missed the refractive index measured below the gap by 3% on average, while Abbe numbers were about a quarter too high, and absorption near the edge was often only half the measured."}, "notes": ["If p, d or f levels of Hg form a band edge, spin–orbit coupling mixes them, which can brighten a weak or forbidden transition, though not one that parity forbids, and can shrink the spread between polarisations.", "Coordinates of k are in the reciprocal axes of the conventional cell.", "The remaining notes are on the crystal's structure and ground state.", "The gap of a halide in r²SCAN is typically 25 to 35% too narrow, by our tests."], "structure": {"cell": {"a": 7.203, "c": 5.077}, "sites": [["Hg", "3e", 0.5, 0, 0], ["Zr", "1b", 0, 0, 0.5], ["S", "2d", "1/3", "2/3", 0.2312], ["F", "6i", 0.1335, 0.8665, 0.7249]], "relaxed_in": "r²SCAN", "starting_structure": "a guess, made by putting other elements into another crystal's structure, and relaxing or resizing it with learned potentials"}, "values": {"refractive_index_at_long_wavelengths": 1.91, "electronic_permittivity": 3.66, "refractive_index_at_589_nm": 1.96, "refractive_index_at_589_nm_by_polarisation": {"across c": 2.01, "along c": 1.86}, "birefringence_at_long_wavelengths": 0.132, "birefringence_at_589_nm": 0.147, "abbe_number": 27, "onset_of_direct_absorption_at_1_per_μm_eV": 5.13, "onset_above_band_gap_eV": 0.28, "onset_of_direct_absorption_at_10_per_μm_eV": 5.53, "direct_absorption_at_589_nm_per_μm": 0, "efficiency_of_an_ideal_solar_cell_0.5_μm_thick_by_direct_absorption_percent": 0.0}, "ground_state": {"method": "r²SCAN", "program": "dft", "energy_above_hull_meV_per_atom": 0, "magnetic_order": "none"}, "notes_on_the_results": {"notes": ["Every transition is moved up by 0.86 eV, which makes the least direct gap 5.13 eV, as in HSE06. The band gap in HSE06 is 4.85 eV, and without phonons nothing is absorbed between the two.", "The transition across r²SCAN's least direct gap, at a point near k = (0.06, 0.05, 0), is weak: its Kane energy 2|p|²/m is 0.33 eV, as a mean over polarisations (0.49 across c and 0.00 along c). The first transition at that point whose mean Kane energy is 1 eV or more lies 0.38 eV higher.", "Some polarisation reaches 1 per μm at 5.13 eV, and at 5.37 eV all of them do, a spread of 0.24 eV. By axis, it is first reached at 5.13 eV across c and 5.37 eV along c.", "Up to 12 eV, the mean ε₂, smoothed by 0.1 eV, has peaks of 7.6 at 6.0 eV, 9.9 at 6.4 eV and 4.6 at 9.2 eV.", "The onsets share the error of HSE06's gap. In our tests on crystals other than halides to which it gave 4 to 6 eV, HSE06 missed 14 measured band gaps by 0.4 eV on average, nearly always too narrow, and 28 edges of absorption by as much, either way."]}, "run_times": {"this_property": ["HSE06 single point with band energies (12 atoms, 36 k-points, bands at 3 k-points): 21 s on 16 vCPUs (AMD EPYC).", "r²SCAN single point with independent-particle optics (12 atoms, 96 k-points, 113 bands, k·p interpolation between the k-points): 47 s on 4 vCPUs (AMD EPYC).", "r²SCAN single point with independent-particle optics (12 atoms, 96 k-points, 1 k-point for the optics, 30 empty bands): 15 s on 4 vCPUs (AMD EPYC).", "Together these used 9.7 vCPU-minutes."]}}